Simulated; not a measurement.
{"formula": "BeS", "space_group": "F-43m", "property": "relaxed structure and ground state", "method": {"name": "LDA", "program": "dft", "in_general": "The crystal is relaxed with density functional theory in a plane-wave PAW code, using LDA, the local density approximation, with spin. DFT starts from a learned potential's guess (PET-MAD or PET-OMat) where that lies near the starting structure, and from the starting structure too where the guess goes far. A few collinear magnetic orders are tried wherever a moment survives, and the relaxation keeps the starting symmetry unless such an order lowers it. All this is at 0 K, for perfectly ordered crystals, without zero-point energy, spin–orbit coupling, a Hubbard U or long-range dispersion forces.", "caveats": ["Its PAW files were made for PBE, and in tests two programs' LDA formation energies typically differed by 0.01 eV per atom, and by 0.02 in oxides."]}, "structure": {"cell": {"a": 4.796}, "sites": [["Be", "4a", 0, 0, 0], ["S", "4c", 0.25, 0.25, 0.25]], "relaxed_in": "LDA", "starting_structure": "a measured one from the Crystallography Open Database", "before_relaxation": {"space_group": "F-43m", "cell": {"a": 4.85}, "sites": [["Be", "4a", 0, 0, 0], ["S", "4c", 0.25, 0.25, 0.25]]}}, "values": {"volume_Å3_per_atom": 13.79, "density_g_per_cm3": 2.47, "formation_energy_eV_per_atom": -1.146, "band_gap_eV": 2.82, "least_direct_gap_eV": 5.46, "magnetic_order": "none"}, "measured": ["Measured at an unlisted temperature: a = 4.850 Å (Wyckoff, Crystal Structures, volume 1, 1963; COD 9008836). That cell is probably in the old kX units, and so may be 0.2% too short. The relaxed volume is 3.3% smaller."], "notes_on_the_results": {"notes": ["Relaxed BeS: space group F-43m, 2 atoms in the primitive cell, 13.79 Å³ per atom, 2.47 g/cm³", "Neighbours: Be has 4 S at 2.08 Å [BeS₄ tetrahedron]. S has 4 Be at 2.08 Å. The shortest Be–Be distance is 3.39 Å.", "Formation energy: −1.146 eV per atom, from hcp Be (space group P6_3/mmc) and orthorhombic S₈ (space group Fddd).", "Magnetism: no moments survive from a start with parallel spins.", "Band gap (LDA): 2.82 eV, indirect, from Γ to X. The least direct gap is 5.46 eV, at a point near k = (0.1, 0.04, 0.01). Here k is in the reciprocal axes of the conventional cell."]}, "run_times": {"this_calculation": ["LDA single point, 2 runs (2 atoms): 1 s (7×7×7 k-mesh, spin-polarised) and 1 s (11×11×11 k-mesh) on 4 vCPUs (Intel Xeon).", "LDA relaxation (2 atoms, 7×7×7 k-mesh, 3 steps): 1 s on 4 vCPUs (Intel Xeon).", "LDA single point with band energies, 5 runs (2 atoms, 7×7×7 k-mesh): from 1 s (bands at 73 k-points) to 2 s (bands at 15 k-points) on 4 vCPUs (Intel Xeon), summing to 6 s.", "Together these used 36 vCPU-seconds."]}}